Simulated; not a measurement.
{"material": "amorphous Al₈₆Hf₁₄ oxynitride with 26% N", "family": "amorphous high-κ oxides", "design": {"base": "Al", "second": "Hf", "second_percent": 14, "third": null, "third_percent": 0, "fourth": null, "fourth_percent": 0, "nitrogen": 26}, "nominal_atomic_percent": {"Al": 35.99, "Hf": 5.86, "N": 15.12, "O": 43.03}, "method": "One cell of this glass, which learned potentials quenched from the melt and DFT then relaxed. One cell's values scatter about the glass's. Springs kept the hot anions from pairing. So fast a quench leaves more disorder than a real glass has, and the composition may really crystallise or unmix. VASP then calculated the cells in r²SCAN+rVV10 at one k-point, without spin. A cell counts as relaxed if no force is over 0.15 eV/Å. A learned potential proposes how the ions follow a strain or a field, and directions in which it slides are pinned. That can leave one cell's modulus a fifth too high. The moduli are Voigt's averages, an upper bound. Neighbours are counted within 1.32 times the cation's usual distance to its three nearest anions, and their means are over the cations. The mean bond length averages each kind of bond's median. The formation energy is from the elements' crystals and molecules, whose runs had their own cutoff and k-meshes, with no correction. The electrons' responses are plain r²SCAN's. The spectrum is of independent electrons on a finer mesh, with the empty bands raised by HSE06's shift. Tauc's line is fitted where α is 30,000 to 200,000 per cm, and no gap is given where it ends well below the cells' lowest transitions. The index is at 633 nm, from ε∞ in a finite field, with that spectrum's dispersion.", "check_against_measurements": {"summary": "Against measurements on dense films and bulk glasses of oxides and oxynitrides, this method's mean error, and its root-mean-square error in a change, were: density 1% low and 5% (45 cases); Young's modulus 18% low and 21% (29 cases); index 1% high and 3% (34 cases); dielectric constant κ 3% low and 37% (76 cases); Tauc gap 13% low and 23% (31 cases, and 1 with no value). Over amorphous materials of all sorts, they were 1% high and 2% for 50 bond lengths, and 1% high and 13% for 53 coordination numbers. No formation energy or thermal conductivity was compared.", "properties": {"density": {"bar": "met", "least_change_taken_as_resolved": "12%"}, "Young's modulus": {"bar": "missed, with an error in a change of 21% (23% among films), against a bar of 11% and 64% for predicting no change", "least_change_taken_as_resolved": "26%"}, "refractive index": {"bar": "missed, with an error in a change of 4.1% among films, against a bar of 3.5% and 19% for predicting no change", "least_change_taken_as_resolved": "7%"}, "dielectric constant κ": {"bar": "missed, with an error in a change of 37% (45% among films), against a bar of 15% and 90% for predicting no change", "least_change_taken_as_resolved": "57%"}, "Tauc gap": {"bar": "missed, with an error in a change of 23%, against a bar of 9% and 39% for predicting no change", "least_change_taken_as_resolved": "26%"}, "mean bond length": {"bar": "missed, with an error in a change of 2.7% among films, against a bar of 2% and 22% for predicting no change", "least_change_taken_as_resolved": "4%"}, "mean coordination number": {"bar": "missed, with an error in a change of 13% (15% among films), against a bar of 10% and 69% for predicting no change", "least_change_taken_as_resolved": "17%"}}}, "atoms_in_the_cell": {"Al": 35, "Hf": 6, "N": 15, "O": 42}, "density_g_per_cm3": 4.48, "youngs_modulus_gpa": 184.223, "mean_coordination": 4.659, "mean_bond_length_angstrom": 1.891, "formation_energy_ev_per_atom": -2.75, "static_dielectric_constant": 10.56, "refractive_index": 1.895, "tauc_gap_ev": 4.558, "bulk_modulus_gpa": 143.782, "shear_modulus_gpa": 71.601, "electronic_dielectric_constant": 3.495, "hse06_gap_between_levels_at_gamma_ev": 4.232, "failures": [], "structure_from_the_learned_potential": {"cubic_cell_side_angstrom": 10.256, "positions_angstrom": {"Al": [[4.161, 8.635, 3.595], [7.108, 4.787, 5.984], [1.169, 2.555, 9.956], [7.908, 0.602, 9.16], [1.776, 2.143, 6.862], [2.774, 5.274, 1.243], [8.383, 4.965, 3.156], [7.052, 7.566, 4.509], [8.857, 3.152, 0.442], [0.906, 3.249, 2.191], [3.724, 2.508, 1.363], [2.489, 6.291, 4.605], [2.921, 9.902, 0.888], [0.291, 4.037, 4.759], [9.55, 8.296, 9.201], [6.341, 1.967, 1.303], [9.513, 8.24, 3.481], [0.409, 1.052, 3.908], [1.969, 7.848, 2.317], [3.897, 7.481, 7.071], [0.091, 0.249, 0.956], [1.616, 9.252, 5.63], [6.922, 7.652, 7.483], [1.727, 6.747, 8.905], [6.179, 3.254, 3.823], [4.977, 0.686, 9.128], [7.504, 5.939, 10.253], [4.995, 5.611, 9.292], [1.941, 9.837, 8.44], [8.865, 9.616, 6.286], [10.096, 6.034, 1.229], [6.39, 3.224, 8.804], [4.684, 3.138, 6.751], [0.559, 4.216, 7.96], [5.54, 6.15, 2.234]], "Hf": [[8.635, 2.483, 6.282], [7.733, 0.475, 3.564], [3.259, 1.699, 4.041], [9.592, 6.736, 6.237], [5.7, 0.176, 6.058], [7.175, 8.935, 0.914]], "N": [[5.529, 1.613, 7.646], [8.682, 8.272, 7.613], [7.32, 6.541, 6.087], [2.293, 3.56, 0.971], [4.747, 2.695, 2.841], [1.255, 2.68, 3.848], [7.276, 9.356, 5.226], [3.317, 2.345, 5.919], [0.264, 3.172, 6.463], [8.909, 9.705, 0.014], [7.473, 2.185, 9.999], [8.543, 4.073, 4.829], [10.155, 8.534, 5.287], [10.177, 2.116, 1.19], [0.52, 6.003, 7.776]], "O": [[7.524, 3.758, 7.432], [4.893, 4.209, 8.144], [1.496, 6.193, 0.392], [6.696, 6.996, 1.211], [5.66, 3.947, 5.45], [0.267, 7.339, 2.391], [3.528, 9.947, 9.436], [2.95, 1.031, 1.904], [7.887, 8.752, 2.834], [6.372, 9.886, 9.489], [1.835, 0.211, 4.393], [3.669, 8.577, 1.891], [6.429, 6.762, 8.924], [1.272, 0.43, 7.006], [6.407, 0.256, 1.906], [9.064, 6.906, 10.213], [2.65, 8.715, 6.981], [5.465, 7.419, 3.595], [1.951, 3.065, 8.404], [7.468, 2.46, 2.646], [9.286, 0.945, 5.037], [5.375, 8.537, 7.061], [1.37, 9.244, 1.322], [8.546, 6.681, 3.848], [0.904, 5.681, 5.048], [3.533, 6.639, 8.643], [2.495, 8.091, 4.18], [3.711, 6.34, 5.8], [8.406, 0.75, 7.457], [4.882, 1.962, 0.146], [9.989, 3.68, 9.418], [6.702, 1.664, 4.956], [6.535, 4.938, 3.067], [0.026, 4.742, 2.669], [8.536, 4.871, 1.163], [2.718, 6.079, 2.816], [4.476, 10.131, 4.465], [4.417, 5.716, 0.845], [9.755, 10.245, 2.807], [6.409, 4.58, 9.999], [1.062, 8.401, 9.034], [1.255, 0.753, 9.73]]}}, "structure_relaxed_by_dft": {"cubic_cell_side_angstrom": 10.241, "positions_angstrom": {"Al": [[4.16, 8.619, 3.579], [7.082, 4.793, 5.991], [1.162, 2.536, 9.94], [7.895, 0.6, 9.157], [1.779, 2.13, 6.838], [2.77, 5.265, 1.235], [8.369, 4.977, 3.165], [7.041, 7.58, 4.503], [8.839, 3.138, 0.467], [0.914, 3.248, 2.194], [3.713, 2.494, 1.342], [2.49, 6.296, 4.596], [2.924, 9.877, 0.872], [0.287, 4.051, 4.734], [9.534, 8.282, 9.18], [6.304, 1.974, 1.33], [9.507, 8.247, 3.469], [0.414, 1.061, 3.881], [1.966, 7.831, 2.31], [3.898, 7.476, 7.062], [0.096, 0.232, 0.952], [1.604, 9.252, 5.617], [6.906, 7.651, 7.492], [1.713, 6.727, 8.882], [6.183, 3.244, 3.828], [4.975, 0.672, 9.106], [7.489, 5.93, 0.004], [4.986, 5.603, 9.286], [1.932, 9.817, 8.419], [8.847, 9.609, 6.278], [10.075, 6.028, 1.234], [6.379, 3.206, 8.803], [4.681, 3.134, 6.753], [0.551, 4.199, 7.95], [5.53, 6.132, 2.244]], "Hf": [[8.625, 2.492, 6.275], [7.724, 0.475, 3.547], [3.27, 1.687, 4.018], [9.558, 6.718, 6.207], [5.683, 0.198, 6.047], [7.167, 8.908, 0.912]], "N": [[5.542, 1.627, 7.648], [8.664, 8.265, 7.593], [7.285, 6.552, 6.083], [2.286, 3.552, 0.963], [4.778, 2.668, 2.798], [1.28, 2.69, 3.854], [7.261, 9.363, 5.218], [3.349, 2.276, 5.919], [0.277, 3.17, 6.435], [8.895, 9.686, 0.017], [7.456, 2.17, 10.01], [8.534, 4.109, 4.847], [10.129, 8.536, 5.276], [10.169, 2.099, 1.212], [0.483, 5.988, 7.764]], "O": [[7.51, 3.763, 7.436], [4.879, 4.207, 8.141], [1.486, 6.173, 0.383], [6.686, 6.974, 1.229], [5.649, 3.941, 5.445], [0.27, 7.324, 2.39], [3.52, 9.926, 9.405], [2.943, 1.021, 1.897], [7.86, 8.736, 2.836], [6.365, 9.854, 9.469], [1.837, 0.215, 4.373], [3.675, 8.556, 1.873], [6.408, 6.762, 8.928], [1.255, 0.423, 6.986], [6.395, 0.25, 1.895], [9.038, 6.907, 10.21], [2.652, 8.708, 6.955], [5.456, 7.407, 3.589], [1.946, 3.051, 8.383], [7.473, 2.447, 2.658], [9.268, 0.982, 5.0], [5.368, 8.546, 7.048], [1.376, 9.218, 1.311], [8.54, 6.684, 3.86], [0.903, 5.695, 5.038], [3.522, 6.633, 8.631], [2.492, 8.086, 4.157], [3.712, 6.326, 5.792], [8.4, 0.759, 7.449], [4.868, 1.945, 0.133], [9.968, 3.646, 9.407], [6.686, 1.681, 4.953], [6.529, 4.927, 3.076], [0.02, 4.726, 2.692], [8.527, 4.868, 1.175], [2.712, 6.061, 2.811], [4.481, 10.115, 4.434], [4.415, 5.698, 0.847], [9.749, 10.201, 2.805], [6.405, 4.569, 9.989], [1.058, 8.379, 9.005], [1.244, 0.744, 9.706]]}}, "run_times": ["melt and quench on the learned potential PET-MAD-S 1.6 (with VASP's single points, to correct its pressure), 6 runs (98 to 103 atoms): 4,497 to 4,785 s each on 4 vCPUs (AMD EPYC).", "r²SCAN+rVV10 relaxation in VASP, 6 runs (98 to 103 atoms): 131 to 346 s each on 16 vCPUs (AMD EPYC, Intel Xeon).", "r²SCAN response to a field in VASP, 4 runs (98 to 100 atoms): 561 to 904 s each on 16 vCPUs (AMD EPYC, Intel Xeon).", "r²SCAN+rVV10 force constants in VASP, 4 runs (98 to 100 atoms): 369 to 542 s each on 16 vCPUs (AMD EPYC, Intel Xeon).", "r²SCAN+rVV10 elastic constants in VASP, 6 runs (98 to 103 atoms): 464 to 977 s each on 16 vCPUs (AMD EPYC, Intel Xeon).", "HSE06 levels in VASP, 4 runs (98 to 100 atoms): 99 to 140 s each on 16 vCPUs (AMD EPYC, Intel Xeon).", "r²SCAN optical spectrum in VASP, 4 runs (98 to 100 atoms): 264 to 333 s each on 16 vCPUs (Intel Xeon)."]}